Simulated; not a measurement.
{"formula": "UNiGa", "space_group": "P-62m", "property": "Bader charges", "method": {"name": "r²SCAN, with Bader's analysis of the density", "program": "our DFT code", "known_error": "In our tests on over 100 crystals, our DFT code's and VASP's mean charges of an element differed by 0.01 e in the median, and by about 0.3 e at most, in perchlorates, where our DFT code's match a calculation with all the electrons."}, "notes": ["Sites are numbered by element in the order of the structure's list, and are given only where an element's atoms differ by 0.05 e or more.", "A Bader charge is not an oxidation state: in a salt it's usually smaller, and in an alloy it also counts how the atoms share the space.", "Our own script averages the atoms' charges, and gives any maximum of the density on a bond between two like atoms of a non-metal or metalloid to those atoms.", "Electrons between the atoms, as in an electride, count as an atom's unless the density has a maximum there.", "The values leave out spin–orbit coupling.", "The remaining notes are on the crystal's structure and ground state.", "A partly filled 5f shell has several states in r²SCAN, and a calculation can end in one that is up to 0.1 eV per atom above the lowest, with another gap and another ranking of the magnetic orders. In our tests, r²SCAN's volumes for metals with moments on uranium ran from 4% too small to 7% too large.", "DFT can miss strong correlation in the 5f bands of uranium, so the real states at the Fermi level may be quite different.", "r²SCAN can give a metal moments that are too large, or that the real one lacks, and can choose the wrong order."], "caution": "The crystal's structure or ground state is in some doubt; see the notes after the results.", "values": {"mean_charges_e": {"U": 1.22, "Ni": -0.92, "Ga": -0.3}, "charges_of_unlike_sites_e": {"Ni1": -0.78, "Ni2": -0.98}, "mean_basin_volumes_Å3": {"U": 20.6, "Ni": 15.3, "Ga": 16.1}}, "structure": {"cell": {"a": 6.742, "c": 3.962}, "sites": [["U", "3f", 0.4287, 0, 0], ["Ni", "1a", 0, 0, 0], ["Ni", "2d", "1/3", "2/3", 0.5], ["Ga", "3g", 0.7656, 0, 0.5]], "relaxed_in": "r²SCAN", "starting_structure": "a measured one from the Crystallography Open Database"}, "ground_state": {"method": "r²SCAN", "program": "our DFT code", "energy_above_hull_meV_per_atom": 0, "magnetic_order": "antiferromagnetic"}, "notes_on_the_results": {"notes": ["The remaining notes are on the crystal's structure and ground state.", "The ground state's moments on uranium are the spins alone, without the orbital moments that spin–orbit coupling brings. The real moments on uranium, and their order, may be quite different, and in many such metals they vanish.", "In its magnetic order, a distortion strains the crystal by up to 0.4% and shifts atoms by up to 0.03 Å, which is averaged out in the structure that is given.", "Spin–orbit coupling takes the ground state's density of states at the Fermi level from 0.51 to 0.76 per eV per atom. So large a change may come from a sharp peak, and is then unreliable."]}, "run_times": {"this_property": ["Our DFT code, r²SCAN single point with Bader charges (18 atoms, 512 k-points, spin-polarised): 8.9 min on 16 vCPUs (AMD EPYC)."]}}